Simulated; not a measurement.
{"material": "LaGa₂ on CdS(0001)", "family": "metallic compounds on III–V and II–VI semiconductors", "design": {"semiconductor": "CdS", "face": "(0001)", "contact": "LaGa2"}, "name": "LaGa₂ on CdS(0001)", "semiconductor": "CdS", "semiconductor_face": "(0001)", "contact": "LaGa2", "contact_structure": "relaxed from COD 8101139", "contact_space_group": "P6/mmm", "spin": "none, so any magnetic order is left out", "terminating_element": null, "segregated_element": null, "method": "Periodic cells of alternating semiconductor and contact, each with two interfaces and its own orientation of the contact, which takes the strain. The learned potential PET-MAD chose each cell's endings and arrangement. Our DFT code then relaxed all but the semiconductor's middle in r²SCAN (PAW, 480 eV). A barrier joins r²SCAN's Fermi level to the bulk's HSE06 band edges through the electrostatic potential in that middle, with spin–orbit coupling in the valence edge. It is the named face's, and the interface energy is the mean of that face's and the opposite one's. The interface energy is against the bulk semiconductor and the strained contact, whose strain energy is the learned potential's, at the chemical potentials given, which are in the middle of any range that is left free, and against the pure element for any added atoms. That with no reservoir has each cell at the potentials that favour it least, of those that the two crystals allow. A relaxation has settled once its forces are under 0.12 eV/Å and the next step promises under 0.03 eV, or once they are under 0.35 eV/Å and two steps have gained under 0.03 eV.", "check_against_measurements": {"summary": "This method failed its comparison with measurements on such contacts. Against 47 published barriers of cleanly laid contacts on III–V crystals, nearly all pure metals and two on an antimony-covered face, it was 0.30 eV off (root mean square), and 0.19 eV too low on average. The difference between two contacts on one crystal was 0.22 eV off, which is worse than the 0.17 eV of predicting none, though the difference between two semiconductors under one metal did beat that. These compounds, the ordered alloys and interface energies are unchecked. So these values are this method's, and aren't known to be a real contact's.", "properties": {}}, "notes": ["on this polar face the barrier is rough, as the potential's slope in the semiconductor's middle is followed in a straight line to the face", "every interface is clean and at 0 K; the search lets the outer 3 to 4 Å of each crystal mix, which for a reactive metal can take up most or all of the contact, as that may be only 11 Å thick", "the search is short and can miss the lowest arrangement, and the barriers have no image lowering or band bending", "the k-mesh is shifted to leave out the zone's centre, so states at a band's very edge aren't sampled; a negative barrier means that the Fermi level lies in the band, and its size is rough", "VASP supplied the band edges' small steps from the k-mesh to the true extrema, and the spin–orbit shift", "the search could add or remove outer atoms, so the element that meets the contact needn't be the one that usually ends this face", "the comparison with measurements above has no II–VI crystal; in a separate one, electron barriers on ZnS, ZnTe and CdTe were nearly 0.4 eV too low"], "caution": "Some of these results are doubtful; see the notes after them.", "electron_barrier_eV": -0.81, "hole_barrier_eV": 2.98, "hse06_band_gap_eV": 2.16, "interface_energy_J_per_m2": -1.63, "interface_energy_with_no_reservoir_J_per_m2": 0.18, "values_are": "means over the cells", "cells_without_a_result": 0, "barrier_standard_error_eV": 0.14, "barrier_standard_error_is": "from the 0.14 eV by which such a contact's cells usually scatter", "chemical_potentials_against_the_elements_eV": {"Cd": -0.81, "S": -0.81, "La": -1.23, "Ga": -0.62}, "cells": [{"contact_face": "(0001)", "contact_strains_percent": [-2.9, -2.9], "area_angstrom2": 45.2, "formula": "Cd21Ga18La14S26", "electron_barrier_eV": -0.81, "hole_barrier_eV": 2.98, "interface_energy_J_per_m2": -1.63, "rough_electron_barrier_at_the_opposite_face_eV": 0.69, "depth_of_the_deepest_atom_whose_bonding_differs_from_the_bulks_angstrom": 4.4, "k_mesh": [4, 4, 1], "largest_force_eV_per_angstrom": 0.071, "relaxation_settled": true, "thickest_mixed_layer_angstrom": 2.1, "contact_atoms": 32, "contact_atoms_over_3.6_angstrom_from_the_semiconductors": 24, "structure_from_the_learned_potential": {"lattice_angstrom": [[0.0, 7.223, 0.0], [-6.256, -3.612, 0.0], [0.472, -2.759, 43.202]], "species": ["Ga", "Ga", "Ga", "Ga", "Ga", "Ga", "La", "La", "La", "S", "S", "S", "La", "Cd", "S", "Cd", "Cd", "S", "S", "S", "Cd", "Cd", "Cd", "S", "S", "S", "Cd", "Cd", "Cd", "S", "S", "S", "Cd", "Cd", "Cd", "S", "S", "S", "Cd", "Cd", "Cd", "S", "S", "S", "Cd", "Cd", "Cd", "Cd", "S", "S", "S", "Cd", "Cd", "S", "La", "S", "S", "S", "La", "La", "La", "Ga", "Ga", "Ga", "Ga", "Ga", "Ga", "La", "La", "La", "Ga", "Ga", "Ga", "Ga", "Ga", "Ga", "La", "La", "La"], "cartesian_positions_angstrom": [[-0.188, 2.718, -18.273], [-4.361, 2.714, -18.269], [-2.298, -0.882, -18.247], [-4.389, 0.33, -17.964], [-0.202, 0.279, -17.954], [-2.257, 3.938, -17.949], [-4.39, -2.137, -15.884], [-2.218, 1.563, -15.84], [-0.378, 5.188, -15.314], [-4.262, 2.641, -14.256], [-0.044, 2.629, -14.235], [-2.632, -0.694, -14.228], [-4.348, 0.406, -12.185], [-4.257, 4.228, -11.989], [-0.591, 5.146, -12.045], [-1.744, 2.91, -11.242], [-0.831, 0.305, -11.12], [-4.145, 0.005, -9.206], [-2.068, 3.612, -8.743], [0.01, 0.011, -8.709], [-4.146, 2.321, -8.059], [-2.142, -1.174, -8.044], [-6.165, -1.145, -8.031], [-6.256, -1.204, -5.5], [-2.085, 6.019, -5.5], [-4.17, 2.408, -5.5], [-4.17, 0.0, -4.666], [0.0, 0.0, -4.666], [-2.085, 3.612, -4.666], [-4.17, 0.0, -2.112], [0.0, 0.0, -2.112], [-2.085, 3.612, -2.112], [-6.256, -1.204, -1.277], [-2.085, 6.019, -1.277], [-4.17, 2.408, -1.277], [-6.256, -1.204, 1.277], [-2.085, 6.019, 1.277], [-4.17, 2.408, 1.277], [-4.17, 0.0, 2.112], [0.0, 0.0, 2.112], [-2.085, 3.612, 2.112], [-4.17, 0.0, 4.666], [0.0, 0.0, 4.666], [-2.085, 3.612, 4.666], [-6.256, -1.204, 5.5], [-2.085, 6.019, 5.5], [-4.17, 2.408, 5.5], [-5.772, 3.675, 8.026], [-0.8, 2.704, 7.922], [-3.906, 2.048, 8.043], [-1.837, -0.868, 8.113], [-4.82, -0.099, 8.669], [-2.397, 4.25, 9.421], [-4.758, -2.216, 9.931], [-1.568, 1.06, 10.334], [-1.744, 3.479, 11.866], [-3.677, 0.115, 12.072], [-6.146, 3.49, 12.314], [-5.884, -1.198, 13.65], [-3.897, 2.399, 13.691], [-1.869, 5.887, 13.768], [-1.796, 1.152, 15.83], [-5.969, 1.156, 15.831], [-3.917, 4.761, 15.862], [-1.802, 3.55, 16.118], [-3.887, -0.041, 16.172], [-5.992, 3.56, 16.219], [-3.88, 2.361, 18.265], [-5.975, -1.24, 18.258], [-1.809, 5.964, 18.265], [-3.897, -0.045, 20.567], [-5.981, 3.568, 20.551], [-1.81, 3.566, 20.554], [-1.811, 1.156, 20.556], [-3.897, 4.77, 20.57], [-5.98, 1.159, 20.562], [-3.888, 2.366, 22.844], [-5.984, -1.24, 22.856], [-1.8, 5.981, 22.842]]}, "structure_relaxed_in_r2scan": {"lattice_angstrom": [[0.0, 7.223, 0.0], [-6.256, -3.612, 0.0], [0.479, -2.756, 43.199]], "species": ["Ga", "Ga", "Ga", "Ga", "Ga", "Ga", "La", "La", "La", "S", "S", "S", "La", "Cd", "S", "Cd", "Cd", "S", "S", "S", "Cd", "Cd", "Cd", "S", "S", "S", "Cd", "Cd", "Cd", "S", "S", "S", "Cd", "Cd", "Cd", "S", "S", "S", "Cd", "Cd", "Cd", "S", "S", "S", "Cd", "Cd", "Cd", "Cd", "S", "S", "S", "Cd", "Cd", "S", "La", "S", "S", "S", "La", "La", "La", "Ga", "Ga", "Ga", "Ga", "Ga", "Ga", "La", "La", "La", "Ga", "Ga", "Ga", "Ga", "Ga", "Ga", "La", "La", "La"], "cartesian_positions_angstrom": [[-0.196, 2.696, -18.28], [-4.357, 2.712, -18.262], [-2.309, -0.892, -18.249], [-4.393, 0.318, -18.002], [-0.203, 0.257, -17.979], [-2.249, 3.931, -17.955], [-4.393, -2.128, -15.872], [-2.239, 1.529, -15.85], [-0.355, 5.158, -15.352], [-4.259, 2.651, -14.269], [-0.082, 2.606, -14.249], [-2.636, -0.713, -14.225], [-4.342, 0.395, -12.158], [-4.262, 4.217, -11.969], [-0.567, 5.15, -12.05], [-1.789, 2.948, -11.258], [-0.806, 0.353, -11.172], [-4.146, 0.013, -9.177], [-2.059, 3.619, -8.731], [0.016, 0.012, -8.718], [-4.143, 2.334, -8.075], [-2.132, -1.169, -8.068], [-6.161, -1.152, -8.052], [-6.256, -1.204, -5.5], [-2.085, 6.019, -5.5], [-4.17, 2.408, -5.5], [-4.17, 0.0, -4.666], [0.0, 0.0, -4.666], [-2.085, 3.612, -4.666], [-4.17, 0.0, -2.112], [0.0, 0.0, -2.112], [-2.085, 3.612, -2.112], [-6.256, -1.204, -1.277], [-2.085, 6.019, -1.277], [-4.17, 2.408, -1.277], [-6.256, -1.204, 1.277], [-2.085, 6.019, 1.277], [-4.17, 2.408, 1.277], [-4.17, 0.0, 2.112], [0.0, 0.0, 2.112], [-2.085, 3.612, 2.112], [-4.17, 0.0, 4.666], [0.0, 0.0, 4.666], [-2.085, 3.612, 4.666], [-6.256, -1.204, 5.5], [-2.085, 6.019, 5.5], [-4.17, 2.408, 5.5], [-5.763, 3.672, 8.028], [-0.777, 2.742, 7.912], [-3.9, 2.031, 8.04], [-1.838, -0.864, 8.104], [-4.807, -0.092, 8.769], [-2.392, 4.248, 9.403], [-4.777, -2.243, 9.946], [-1.56, 1.083, 10.338], [-1.754, 3.498, 11.882], [-3.672, 0.134, 12.031], [-6.146, 3.498, 12.307], [-5.894, -1.202, 13.66], [-3.898, 2.398, 13.712], [-1.872, 5.916, 13.777], [-1.796, 1.161, 15.841], [-5.97, 1.158, 15.836], [-3.92, 4.766, 15.861], [-1.809, 3.562, 16.13], [-3.892, -0.036, 16.2], [-5.997, 3.562, 16.25], [-3.892, 2.364, 18.266], [-5.992, -1.238, 18.268], [-1.825, 5.969, 18.267], [-3.903, -0.041, 20.569], [-5.986, 3.572, 20.553], [-1.818, 3.572, 20.527], [-1.808, 1.157, 20.595], [-3.891, 4.77, 20.562], [-5.978, 1.158, 20.567], [-3.894, 2.363, 22.853], [-6.001, -1.241, 22.841], [-1.814, 5.971, 22.853]]}}], "notes_on_the_results": {"notes": ["in cell 1 the two interfaces together are rich in the semiconductor's anions, as the search could choose among a face's endings and add atoms; a real contact with fewer to draw on could have another barrier", "at electron barriers under 0.18 eV the Fermi level is inside r²SCAN's own conduction band, whose electrons may hold the barrier up", "in its cell the two crystals have mixed, so the interface isn't abrupt: the barrier there is that of the mixed layer found, and not of the contact's own crystal and face, and the interface energy includes the heat of that reaction, as far as this thin cell and short search let it go", "the search could add or remove atoms at the chemical potentials given, as if from a reservoir, and the interface energy includes what that gained; had the two crystals been their only source, with pure elements left over, the same cells would give 0.18 J/m², or less if those elements reacted in turn", "the calculated gap is 0.2 to 0.4 eV narrower than the measured one"]}, "run_times": ["structure search with the learned potential PET-MAD (79 atoms): 389 s on 16 vCPUs (AMD EPYC).", "r²SCAN relaxation in our DFT code (79 atoms): 144 s on 16 vCPUs (Intel Xeon).", "r²SCAN single point in our DFT code (79 atoms): 204 s on 16 vCPUs (AMD EPYC)."]}